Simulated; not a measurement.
{"formula": "Tb3ReB7", "space_group": "Cmcm", "property": "electric field gradients and quadrupole couplings", "method": {"name": "r²SCAN", "program": "our DFT code", "known_error": "In our tests on 74 crystals, 83 quadrupole couplings of various elements lay typically 10% from the measured ones, and within 25% four times in five, though small ones can be far off."}, "notes": ["The gradients are for atoms at rest. Vzz is the tensor's principal value of largest size. A coupling is the size of eQVzz/h, for the isotope's tabulated quadrupole moment Q (Stone, IAEA, INDC(NDS)-0833, 2021). A site's number counts its element's sites in the structure's order. The gradients are calculated with harder PAW data than usual, which can change the gradients at elements other than Re by about a tenth.", "Spin–orbit coupling is left out, which can move the gradients at and beside Re. In our tests it moved some heavy elements' by next to nothing, and Bi's in Bi₂Se₃ by over half.", "In our tests on five metals of lanthanides with 4f in the core, each relaxed in both codes, our DFT code's and VASP's gradients at atoms other than the lanthanide and Pt differed by up to a quarter, and small ones and their asymmetries by more.", "Any hyperfine field from the 4f moments of Tb is left out.", "The remaining notes are on the crystal's structure and ground state.", "Tb is calculated as trivalent, with its 4f electrons held in the core, so their moment and levels are left out. Its PAW file is pslibrary's, regenerated with an added f projector that was set by agreement with VASP.", "The ground state's values with spin–orbit coupling are our DFT code's without it, plus the changes that VASP finds in r²SCAN, since our DFT code can't add it with our PAW files that hold 4f electrons in the core."], "caution": "Some of these results are doubtful; see the notes after them.", "structure": {"cell": {"a": 3.551, "b": 15.856, "c": 9.37}, "sites": [["Tb", "4c", 0, 0.2417, 0.25], ["Tb", "8f", 0, 0.1046, 0.5602], ["Re", "4c", 0, 0.0535, 0.25], ["B", "4c", 0, 0.4587, 0.25], ["B", "8f", 0, 0.2733, 0.5336], ["B", "8f", 0, 0.3684, 0.6509], ["B", "8f", 0, 0.4788, 0.5964]], "relaxed_in": "r²SCAN", "starting_structure": "a calculated one from the Materials Project"}, "values": {"sites": {"Tb1": {"Vzz_1e21_V_per_m2": null}, "Tb2": {"Vzz_1e21_V_per_m2": null}, "Re": {"Vzz_1e21_V_per_m2": -8.44, "asymmetry": 0.27, "Vzz_axis": "along a", "isotope": "187Re", "quadrupole_coupling_size_MHz": 396, "highest_NQR_line_MHz": 117}, "B1": {"Vzz_1e21_V_per_m2": 0.4, "asymmetry": 0.78, "isotope": "11B", "quadrupole_coupling_size_MHz": 0.395, "highest_NQR_line_MHz": 0.217}, "B2": {"Vzz_1e21_V_per_m2": 0.53, "asymmetry": 0.2, "isotope": "11B", "quadrupole_coupling_size_MHz": 0.517, "highest_NQR_line_MHz": 0.26}, "B3": {"Vzz_1e21_V_per_m2": -0.39, "asymmetry": 0.12, "isotope": "11B", "quadrupole_coupling_size_MHz": 0.385, "highest_NQR_line_MHz": 0.193}, "B4": {"Vzz_1e21_V_per_m2": -0.32, "asymmetry": 0.44, "isotope": "11B", "quadrupole_coupling_size_MHz": 0.317, "highest_NQR_line_MHz": 0.163}}}, "ground_state": {"method": "r²SCAN", "program": "our DFT code", "energy_above_hull_meV_per_atom": 0, "magnetic_order_without_4f_moments": "none"}, "notes_on_the_results": {"notes": ["In 10²¹ V/m², Vzz comes out as +9.84 (asymmetry 0.80) at Tb1 and +8.52 (asymmetry 0.84) at Tb2. That isn't given as a value, since the 4f electrons are frozen as a round shell, which leaves out their own gradient.", "By Löwdin's projections, Re's d orbitals hold 5.76 electrons, and dxy + dx²−y² − (dxz + dyz)/2 − dz² is +0.07, with z along the axis of Vzz. These counts move charge from anions to cations, so they compare only between sites with like neighbours, and to about 0.03 electron. A positive imbalance makes Vzz more positive, but uneven p orbitals, which aren't counted, often outweigh it.", "At B1, B2, B3 and B4, a coarser mesh of k-points may change the gradient by up to a quarter, or by 0.04 × 10²¹ V/m² where it is small.", "Where the asymmetry is near 1, Vzz's sign and axis say little."]}, "run_times": {"this_property": ["Our DFT code, r²SCAN single point with electric field gradients, 2 runs (22 atoms, 800 eV cutoff): 34 s (432 k-points) and 39 s (800 k-points) on 16 vCPUs (AMD EPYC).", "Our DFT code, r²SCAN single point (22 atoms, 432 k-points): 20 s on 16 vCPUs (AMD EPYC).", "Together these used 25 vCPU-minutes."]}}